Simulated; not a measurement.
{"material": "amorphous B₀.₆Sm₀.₄O₁.₅ on monolayer WSe₂", "family": "amorphous insulators on monolayer channels", "design": {"channel": "WSe2", "host": "B", "guest": "Sm", "share": 0.4, "nitrogen": 0}, "what": "one periodic stack of amorphous B₀.₆Sm₀.₄O₁.₅ and monolayer WSe₂, with two interfaces", "formula": "Sm22W12B32H8O85Se24", "method": "A stack is periodic, with one perfect trigonal prismatic sheet of 12 formula units between the two faces of a film of the insulator. The film was melted and quenched alone by the learned potential PET-MAD, with every mass set to 25 u, and four hydrogens on each face, which extra anions balance (two H₂O in an oxide). Restraints kept it within 21 Å, the anions apart, and each hydrogen on an anion near its face. That potential, with D3's dispersion, laid the sheet on the film and set the stack's height. Then r²SCAN+rVV10 relaxed its atoms for up to about eight steps at Γ, and r²SCAN at one other k-point lined up the sheet and the film's middle by the potentials at their atoms. The insulator's edges are medians over 6 cells of the glass alone, which PET-MAD quenched and r²SCAN relaxed. They are from PBE0 with 1/ε∞ of exact exchange, in one snapshot of PET-MAD's zero-point and 300 K vibrations. The sheet is cut from the 2H crystal, as r²SCAN+rVV10 relaxes that. Its edges are the free sheet's in HSE06, each moved as spin–orbit coupling moves r²SCAN's. The code is our DFT code, but for the crystal, the spin–orbit shifts and the glass's ε∞, which are VASP's.", "check_against_measurements": {"summary": "This method failed its check, against 20 barriers for holes by photoemission on MoS₂ and WS₂ of one or more layers. A change of insulator was 1.31 eV off (root mean square), where 0.5 was allowed and predicting no change gives 1.28. The values were 1.0 eV off, and the worst, one each of TiO₂ and ZnO, 2.5 eV. Three changes of channel on silica were 0.95 eV off, against 0.57. Six conduction edges by internal photoemission were from 0.4 eV too low to 1.4 eV too high. These figures are from before hydrogen was tethered to the anions in the melt. The channel's gap, which the barrier for electrons subtracts, is unchecked, as are the density, the permittivity and the bonds.", "properties": {}}, "known_limit": "Where our DFT code holds a lanthanide's 4f shell in the core, it uses pslibrary's PAW files with an added f projector. That projector was set by agreement with VASP, so a repeat in VASP isn't wholly independent.", "caveats": ["The barriers rest on the dipoles of the film's faces, which the potential and the assumed amount of hydrogen set, and the standard errors leave that out. The potential feels no long-range field, and nothing keeps a film unpolarised. So a stack's barriers are for the film's middle, between faces whose own can differ by 2 eV. An insulator that is grown on a sheet may meet it quite differently, and its screening of the sheet's gap isn't included.", "A stack has a gap if r²SCAN gives it over 0.3 eV at its one k-point. The others are averaged in, and the mean is unsound if they are the majority.", "The learned potential treated Sm as Y. DFT has Sm with its 4f shell in the core, so the edges leave out any 4f levels.", "By our own rule, a cell is partly crystallised if its cations' strongest Bragg peak is over half a perfect crystal's. Glassy ones have 0.15 to 0.4 of it, and some lie between.", "The hybrid's gaps of these glasses can miss those of real films by about 2 eV either way. Silica's is 9.9 eV against a measured 8.9 (Afanas'ev and Stesmans, 2000).", "The quick quench leaves defects in some films, such as molecules of water, or silicon with under four anions."], "this_stack": {"electron_barrier_ev": 2.679, "hole_barrier_ev": 2.8, "r2scan_gap_at_one_k_point_ev": 2.27}, "mean_of_all_stacks": {"electron_barrier_ev": 2.225, "hole_barrier_ev": 3.255, "percent_with_a_gap": 100.0}, "partly_crystallised": false, "strongest_bragg_peak_of_the_cations": 0.255, "closest_pair_across_without_hydrogen": {"atoms": "Se–O", "angstrom": 2.98}, "hydrogens_on_no_anion": 0, "oxygens_with_two_or_more_hydrogens": 2, "quench_ps": 15.0, "structure_from_learned_potential": {"lattice_angstrom": [[11.424, 0.0, 0.0], [-5.712, 9.894, 0.0], [0.0, 0.0, 24.961]], "sites_fractional": [["W", 0.1612, 0.6598, 0.054], ["Se", 0.8268, 0.3248, 0.9877], ["Se", 0.8283, 0.3247, 0.1213], ["W", 0.3277, 0.9917, 0.0547], ["Se", 0.994, 0.6584, 0.9878], ["Se", 0.9954, 0.659, 0.1214], ["W", 0.1596, 0.1572, 0.0544], ["Se", 0.8284, 0.8253, 0.9879], ["Se", 0.8283, 0.8254, 0.1216], ["W", 0.3279, 0.4918, 0.0539], ["Se", 0.9938, 0.1572, 0.9871], ["Se", 0.9943, 0.159, 0.1211], ["W", 0.4945, 0.8258, 0.0549], ["Se", 0.1609, 0.4919, 0.9874], ["Se", 0.1603, 0.4916, 0.119], ["W", 0.4946, 0.3249, 0.0545], ["Se", 0.1613, 0.9915, 0.9876], ["Se", 0.1611, 0.992, 0.1214], ["W", 0.6623, 0.6586, 0.0548], ["Se", 0.3268, 0.3237, 0.9879], ["Se", 0.3269, 0.325, 0.1208], ["W", 0.828, 0.9919, 0.0547], ["Se", 0.4957, 0.6598, 0.9883], ["Se", 0.4943, 0.6577, 0.1207], ["W", 0.661, 0.1583, 0.0548], ["Se", 0.3288, 0.826, 0.9879], ["Se", 0.3273, 0.8249, 0.1215], ["W", 0.8285, 0.4918, 0.055], ["Se", 0.4947, 0.1584, 0.988], ["Se", 0.4941, 0.1585, 0.1213], ["W", 0.9949, 0.8254, 0.0547], ["Se", 0.6626, 0.4916, 0.9887], ["Se", 0.661, 0.4914, 0.1215], ["W", 0.9931, 0.3237, 0.0536], ["Se", 0.6613, 0.992, 0.9881], ["Se", 0.6611, 0.9918, 0.1215], ["B", 0.1883, 0.7322, 0.5541], ["O", 0.28, 0.2905, 0.3755], ["O", 0.675, 0.4722, 0.3754], ["O", 0.7082, 0.9499, 0.5123], ["O", 0.4295, 0.629, 0.3866], ["B", 0.2198, 0.7915, 0.7338], ["B", 0.7207, 0.2263, 0.5959], ["Sm", 0.8773, 0.9549, 0.4573], ["Sm", 0.3264, 0.6931, 0.6496], ["B", 0.5875, 0.9161, 0.6558], ["Sm", 0.6077, 0.5226, 0.5311], ["O", 0.6633, 0.3968, 0.4656], ["O", 0.4396, 0.2557, 0.6667], ["B", 0.4558, 0.6017, 0.7968], ["O", 0.9565, 0.8119, 0.4799], ["O", 0.6607, 0.735, 0.5462], ["O", 0.6141, 0.3711, 0.8273], ["B", 0.0951, 0.2015, 0.7677], ["O", 0.645, 0.7029, 0.7034], ["O", 0.2248, 0.685, 0.4113], ["Sm", 0.1345, 0.7984, 0.4552], ["O", 0.5068, 0.0633, 0.4513], ["O", 0.9519, 0.4272, 0.819], ["O", 0.1398, 0.0262, 0.7146], ["O", 0.6388, 0.5882, 0.446], ["Sm", 0.8837, 0.4465, 0.5118], ["O", 0.0064, 0.0767, 0.522], ["O", 0.2469, 0.1561, 0.6059], ["Sm", 0.6579, 0.2509, 0.395], ["O", 0.44, 0.1284, 0.3726], ["O", 0.9905, 0.1142, 0.7333], ["O", 0.7916, 0.785, 0.7829], ["O", 0.9723, 0.9972, 0.6521], ["O", 0.904, 0.7402, 0.6766], ["O", 0.9795, 0.2734, 0.5135], ["O", 0.8152, 0.4943, 0.6219], ["B", 0.2487, 0.2728, 0.5921], ["O", 0.8404, 0.1915, 0.8374], ["O", 0.0812, 0.3353, 0.6687], ["O", 0.3953, 0.4774, 0.5141], ["B", 0.7262, 0.6194, 0.2597], ["O", 0.1521, 0.2834, 0.5658], ["O", 0.3433, 0.0308, 0.6365], ["Sm", 0.5199, 0.9746, 0.528], ["Sm", 0.2236, 0.0878, 0.3622], ["O", 0.0161, 0.8624, 0.8167], ["B", 0.9198, 0.2367, 0.4635], ["O", 0.6478, 0.5564, 0.6216], ["O", 0.0779, 0.8137, 0.3651], ["Sm", 0.3163, 0.6726, 0.327], ["B", 0.9639, 0.7142, 0.7163], ["O", 0.5044, 0.4893, 0.8868], ["O", 0.1002, 0.7631, 0.7085], ["B", 0.9058, 0.7759, 0.792], ["Sm", 0.9393, 0.276, 0.3564], ["B", 0.4857, 0.266, 0.8185], ["B", 0.256, 0.9185, 0.2782], ["O", 0.6703, 0.2038, 0.547], ["O", 0.1706, 0.339, 0.7552], ["Sm", 0.4827, 0.4663, 0.6902], ["O", 0.8939, 0.4109, 0.694], ["O", 0.6167, 0.0145, 0.8144], ["O", 0.2864, 0.8268, 0.279], ["O", 0.507, 0.8978, 0.7005], ["B", 0.1594, 0.3912, 0.2799], ["Sm", 0.6274, 0.6682, 0.3669], ["O", 0.9383, 0.1569, 0.4293], ["B", 0.0954, 0.5929, 0.393], ["B", 0.6567, 0.9593, 0.3673], ["B", 0.959, 0.3141, 0.8422], ["O", 0.4929, 0.7696, 0.4984], ["O", 0.3635, 0.3986, 0.6022], ["Sm", 0.7776, 0.8092, 0.6292], ["B", 0.8658, 0.4182, 0.6433], ["B", 0.4068, 0.0637, 0.4221], ["O", 0.7182, 0.095, 0.363], ["O", 0.3739, 0.2356, 0.8496], ["O", 0.4584, 0.1827, 0.7747], ["O", 0.1835, 0.4869, 0.2399], ["Sm", 0.498, 0.0966, 0.7051], ["Sm", 0.228, 0.028, 0.8048], ["O", 0.2313, 0.0144, 0.2782], ["O", 0.1673, 0.4103, 0.4048], ["O", 0.3079, 0.507, 0.6906], ["Sm", 0.8897, 0.5686, 0.3362], ["O", 0.7026, 0.8832, 0.3912], ["O", 0.8473, 0.7431, 0.354], ["B", 0.9094, 0.7424, 0.5275], ["O", 0.2647, 0.4463, 0.3166], ["O", 0.1334, 0.1617, 0.8107], ["B", 0.0429, 0.2017, 0.5336], ["Sm", 0.2783, 0.3717, 0.843], ["O", 0.6299, 0.6385, 0.2728], ["O", 0.275, 0.0122, 0.4375], ["B", 0.1835, 0.3971, 0.702], ["B", 0.6736, 0.7399, 0.7549], ["O", 0.7245, 0.9687, 0.6578], ["O", 0.0827, 0.5514, 0.3407], ["B", 0.3496, 0.1531, 0.6366], ["O", 0.9437, 0.8104, 0.5748], ["O", 0.1794, 0.7361, 0.6089], ["B", 0.6619, 0.4871, 0.429], ["O", 0.6818, 0.465, 0.701], ["O", 0.3141, 0.5781, 0.5769], ["Sm", 0.4298, 0.8329, 0.798], ["Sm", 0.8677, 0.1921, 0.6823], ["O", 0.8651, 0.3282, 0.6031], ["O", 0.2852, 0.8434, 0.5258], ["O", 0.9844, 0.5705, 0.4223], ["B", 0.9746, 0.8431, 0.3667], ["O", 0.0477, 0.2735, 0.2858], ["Sm", 0.7755, 0.4181, 0.7685], ["O", 0.3103, 0.8997, 0.8503], ["B", 0.0348, 0.042, 0.6998], ["O", 0.0743, 0.3396, 0.8644], ["B", 0.7209, 0.5116, 0.6503], ["O", 0.359, 0.6034, 0.8276], ["O", 0.8121, 0.3553, 0.3357], ["O", 0.851, 0.2997, 0.4462], ["B", 0.7274, 0.1308, 0.8031], ["O", 0.451, 0.4873, 0.7783], ["O", 0.2558, 0.6972, 0.7371], ["O", 0.0931, 0.6282, 0.5228], ["O", 0.44, 0.6973, 0.2474], ["O", 0.8295, 0.6044, 0.5251], ["O", 0.5281, 0.8855, 0.3396], ["O", 0.3073, 0.9213, 0.749], ["O", 0.0038, 0.97, 0.3828], ["O", 0.9041, 0.6575, 0.7659], ["O", 0.8206, 0.5955, 0.2514], ["O", 0.5152, 0.8643, 0.6089], ["O", 0.7352, 0.1985, 0.7546], ["O", 0.5669, 0.731, 0.7868], ["B", 0.6198, 0.8139, 0.5187], ["O", 0.6632, 0.1684, 0.6434], ["Sm", 0.3252, 0.5889, 0.4613], ["B", 0.3501, 0.4889, 0.5637], ["B", 0.2397, 0.3805, 0.3695], ["Sm", 0.1102, 0.8992, 0.6339], ["H", 0.3701, 0.6297, 0.2246], ["H", 0.1074, 0.4575, 0.2162], ["H", 0.5125, 0.6755, 0.2486], ["H", 0.5179, 0.951, 0.3188], ["H", 0.3094, 0.8928, 0.8888], ["H", 0.5598, 0.586, 0.8876], ["H", 0.0416, 0.5051, 0.8201], ["H", 0.5565, 0.4532, 0.8673]]}, "structure_after_r2scan": {"lattice_angstrom": [[11.424, 0.0, 0.0], [-5.712, 9.894, 0.0], [0.0, 0.0, 24.961]], "sites_fractional": [["W", 0.1791, 0.657, 0.0502], ["Se", 0.846, 0.3226, 0.9829], ["Se", 0.8463, 0.3221, 0.117], ["W", 0.3462, 0.9901, 0.0501], ["Se", 0.0125, 0.6558, 0.983], ["Se", 0.0128, 0.6562, 0.1174], ["W", 0.1773, 0.1547, 0.0504], ["Se", 0.8457, 0.8224, 0.9832], ["Se", 0.8461, 0.8222, 0.1173], ["W", 0.3461, 0.4898, 0.0502], ["Se", 0.011, 0.1544, 0.9829], ["Se", 0.012, 0.156, 0.1174], ["W", 0.5131, 0.8239, 0.0513], ["Se", 0.1794, 0.4901, 0.9831], ["Se", 0.1787, 0.4898, 0.116], ["W", 0.5126, 0.3223, 0.0495], ["Se", 0.1787, 0.9891, 0.9831], ["Se", 0.1789, 0.9889, 0.1172], ["W", 0.6797, 0.6555, 0.0503], ["Se", 0.3429, 0.321, 0.9836], ["Se", 0.3457, 0.3222, 0.1168], ["W", 0.8457, 0.989, 0.0505], ["Se", 0.5131, 0.6588, 0.9846], ["Se", 0.5132, 0.6556, 0.1173], ["W", 0.6791, 0.1561, 0.0501], ["Se", 0.3471, 0.8229, 0.984], ["Se", 0.3453, 0.8236, 0.1176], ["W", 0.8469, 0.4892, 0.0505], ["Se", 0.5129, 0.1558, 0.9826], ["Se", 0.5126, 0.1566, 0.1169], ["W", 0.0124, 0.8221, 0.0502], ["Se", 0.6815, 0.4895, 0.9837], ["Se", 0.6785, 0.4877, 0.1169], ["W", 0.0122, 0.3217, 0.0496], ["Se", 0.679, 0.989, 0.9835], ["Se", 0.6798, 0.9905, 0.1177], ["B", 0.1753, 0.7367, 0.5533], ["O", 0.3234, 0.3462, 0.3884], ["O", 0.664, 0.4706, 0.3718], ["O", 0.673, 0.9633, 0.518], ["O", 0.4123, 0.6484, 0.3961], ["B", 0.2168, 0.7972, 0.737], ["B", 0.7274, 0.2324, 0.5929], ["Sm", 0.8398, 0.942, 0.4615], ["Sm", 0.3117, 0.6765, 0.6541], ["B", 0.5836, 0.8871, 0.6706], ["Sm", 0.5944, 0.52, 0.529], ["O", 0.661, 0.4019, 0.4627], ["O", 0.4544, 0.2483, 0.6603], ["B", 0.4593, 0.5982, 0.8008], ["O", 0.9339, 0.8125, 0.4801], ["O", 0.6533, 0.7488, 0.5368], ["O", 0.6301, 0.3867, 0.8412], ["B", 0.0923, 0.1961, 0.7748], ["O", 0.6444, 0.6909, 0.7076], ["O", 0.2028, 0.6939, 0.4098], ["Sm", 0.1181, 0.8176, 0.45], ["O", 0.4768, 0.0748, 0.4558], ["O", 0.9591, 0.4299, 0.8198], ["O", 0.1463, 0.0355, 0.7154], ["O", 0.6385, 0.5933, 0.4428], ["Sm", 0.8776, 0.4476, 0.5102], ["O", 0.9551, 0.0647, 0.5342], ["O", 0.2561, 0.1479, 0.6028], ["Sm", 0.6457, 0.2487, 0.3916], ["O", 0.4193, 0.1381, 0.3731], ["O", 0.9899, 0.1092, 0.7401], ["O", 0.7937, 0.7881, 0.7854], ["O", 0.9714, 0.0072, 0.6553], ["O", 0.9032, 0.7426, 0.6755], ["O", 0.9892, 0.285, 0.5117], ["O", 0.8308, 0.5018, 0.6197], ["B", 0.2489, 0.2618, 0.5907], ["O", 0.8361, 0.1949, 0.8384], ["O", 0.0996, 0.3224, 0.6702], ["O", 0.3802, 0.4779, 0.5142], ["B", 0.6957, 0.6153, 0.2514], ["O", 0.1507, 0.2664, 0.5632], ["O", 0.3667, 0.028, 0.6257], ["Sm", 0.4927, 0.9991, 0.5375], ["Sm", 0.204, 0.1297, 0.3621], ["O", 0.0103, 0.8518, 0.8229], ["B", 0.9262, 0.2412, 0.4622], ["O", 0.6559, 0.5607, 0.62], ["O", 0.0494, 0.8028, 0.3583], ["Sm", 0.3068, 0.6891, 0.3292], ["B", 0.9626, 0.7185, 0.7158], ["O", 0.5159, 0.4962, 0.8919], ["O", 0.1014, 0.7747, 0.7099], ["B", 0.9035, 0.7724, 0.7944], ["Sm", 0.942, 0.2824, 0.3551], ["B", 0.5109, 0.2882, 0.8197], ["B", 0.2504, 0.9464, 0.2833], ["O", 0.6758, 0.239, 0.5458], ["O", 0.1716, 0.333, 0.7612], ["Sm", 0.4879, 0.454, 0.6942], ["O", 0.9086, 0.4152, 0.6924], ["O", 0.6098, 0.0258, 0.8127], ["O", 0.2877, 0.8596, 0.2841], ["O", 0.4897, 0.8803, 0.7073], ["B", 0.1831, 0.3734, 0.2872], ["Sm", 0.5945, 0.6538, 0.3629], ["O", 0.944, 0.1569, 0.4302], ["B", 0.0756, 0.5957, 0.3916], ["B", 0.6496, 0.9577, 0.3633], ["B", 0.9581, 0.3152, 0.8449], ["O", 0.4569, 0.7798, 0.515], ["O", 0.3592, 0.3899, 0.6013], ["Sm", 0.7635, 0.811, 0.6286], ["B", 0.8776, 0.4229, 0.6423], ["B", 0.3831, 0.0826, 0.4238], ["O", 0.7129, 0.0936, 0.3619], ["O", 0.3856, 0.2336, 0.8434], ["O", 0.5207, 0.2458, 0.7679], ["O", 0.1802, 0.4331, 0.239], ["Sm", 0.5154, 0.0983, 0.707], ["Sm", 0.2202, 0.0209, 0.809], ["O", 0.2197, 0.0381, 0.2815], ["O", 0.1602, 0.4191, 0.4071], ["O", 0.3126, 0.5029, 0.6985], ["Sm", 0.8746, 0.5723, 0.3269], ["O", 0.6814, 0.8771, 0.3916], ["O", 0.8235, 0.7486, 0.346], ["B", 0.897, 0.7448, 0.5281], ["O", 0.2784, 0.4674, 0.3219], ["O", 0.1259, 0.1558, 0.819], ["B", 0.0281, 0.1962, 0.5366], ["Sm", 0.282, 0.3702, 0.8523], ["O", 0.5967, 0.6285, 0.2657], ["O", 0.2519, 0.0399, 0.4384], ["B", 0.1909, 0.3878, 0.7076], ["B", 0.6741, 0.736, 0.758], ["O", 0.7192, 0.9575, 0.6789], ["O", 0.0688, 0.5496, 0.3398], ["B", 0.3671, 0.1476, 0.6293], ["O", 0.9368, 0.8154, 0.5744], ["O", 0.1675, 0.7273, 0.6081], ["B", 0.6582, 0.4906, 0.4257], ["O", 0.6969, 0.468, 0.6972], ["O", 0.2819, 0.5521, 0.5798], ["Sm", 0.4243, 0.8261, 0.8036], ["Sm", 0.8767, 0.1844, 0.6798], ["O", 0.8706, 0.3267, 0.6031], ["O", 0.2499, 0.8638, 0.5301], ["O", 0.963, 0.5674, 0.4203], ["B", 0.952, 0.8414, 0.3619], ["O", 0.0962, 0.2474, 0.3039], ["Sm", 0.7718, 0.4134, 0.7708], ["O", 0.304, 0.8979, 0.8553], ["B", 0.0371, 0.0468, 0.7028], ["O", 0.0682, 0.3349, 0.8698], ["B", 0.7352, 0.5201, 0.6472], ["O", 0.3612, 0.5987, 0.8315], ["O", 0.8028, 0.3514, 0.3287], ["O", 0.8529, 0.298, 0.443], ["B", 0.7291, 0.1338, 0.8018], ["O", 0.4574, 0.4848, 0.7837], ["O", 0.2406, 0.6954, 0.7444], ["O", 0.1053, 0.6293, 0.5184], ["O", 0.3993, 0.6814, 0.24], ["O", 0.8242, 0.6079, 0.5261], ["O", 0.5334, 0.8874, 0.3285], ["O", 0.3109, 0.9291, 0.7499], ["O", 0.9866, 0.9639, 0.3849], ["O", 0.9028, 0.6601, 0.7651], ["O", 0.7926, 0.5952, 0.2427], ["O", 0.5319, 0.8148, 0.624], ["O", 0.747, 0.1964, 0.7512], ["O", 0.5682, 0.7281, 0.79], ["B", 0.5918, 0.8255, 0.5245], ["O", 0.6629, 0.1456, 0.6337], ["Sm", 0.2889, 0.596, 0.473], ["B", 0.3321, 0.4755, 0.5646], ["B", 0.2591, 0.4142, 0.3783], ["Sm", 0.1128, 0.9035, 0.6302], ["H", 0.3278, 0.5963, 0.2252], ["H", 0.1104, 0.3794, 0.2138], ["H", 0.4783, 0.6692, 0.241], ["H", 0.5239, 0.9518, 0.3065], ["H", 0.2941, 0.885, 0.8935], ["H", 0.5706, 0.5933, 0.8897], ["H", 0.05, 0.5064, 0.8202], ["H", 0.572, 0.4585, 0.8748]]}, "definitions": "The barrier for holes is the channel's valence edge less the insulator's, and that for electrons is the insulator's conduction edge less the channel's. By our own rule, the glass's valence edge passes over one filled level for every 20 anions, which in oxides usually puts it 0.2 to 0.7 eV under the highest, and with nitrogen can put it further. Its conduction edge passes over up to as many empty levels that are spread over fewer than ten atoms.", "run_times": ["r²SCAN and HSE06 on the channel in our DFT code, 2 runs (3 to 12 atoms): 24 to 45 s each on 16 vCPUs (AMD EPYC, Intel Xeon).", "melt, quench and vibrations of the glass with PET-MAD, 6 runs (115 atoms): 2,542 to 2,805 s each on 4 vCPUs (AMD EPYC).", "r²SCAN relaxation of the glass in our DFT code, 6 runs (115 atoms): 253 to 701 s each on 16 vCPUs (AMD EPYC, Intel Xeon).", "levels of the glass in our DFT code, once with HSE06 and twice with dielectric-dependent PBE0, 6 runs (115 atoms): 222 to 507 s each on 16 vCPUs (AMD EPYC, Intel Xeon).", "melt and quench of the film with PET-MAD, 16 runs (147 atoms): 1,626 to 2,981 s each on 4 vCPUs (AMD EPYC).", "relaxation of the sheet on the film with PET-MAD and D3, 16 runs (183 atoms): 457 to 768 s each on 4 vCPUs (AMD EPYC).", "r²SCAN+rVV10 relaxation of the stack in our DFT code, 16 runs (183 atoms): 88 to 187 s each on 16 vCPUs (AMD EPYC, Intel Xeon)."]}